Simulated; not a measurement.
{"formula": "SrLaAl4", "space_group": "F-43m", "property": "electric field gradients and quadrupole couplings", "method": {"name": "r²SCAN", "program": "dft", "known_error": "In our tests on 74 crystals, 83 quadrupole couplings of various elements lay typically 10% from the measured ones, and within 25% four times in five, though small ones can be far off."}, "notes": ["The gradients are for atoms at rest. Vzz is the tensor's principal value of largest size. A coupling is the size of eQVzz/h, for the isotope's tabulated quadrupole moment Q (Stone, IAEA, INDC(NDS)-0833, 2021)."], "structure": {"cell": {"a": 8.184}, "sites": [["Sr", "4a", 0, 0, 0], ["La", "4c", 0.25, 0.25, 0.25], ["Al", "16e", 0.6245, 0.6245, 0.6245]], "relaxed_in": "r²SCAN", "starting_structure": "a calculated one, made by putting other elements into a structure from the Materials Project or the Crystallography Open Database and relaxing it with the learned potential PET-OMat"}, "values": {"sites": {"Sr": {"Vzz_1e21_V_per_m2": 0.0}, "La": {"Vzz_1e21_V_per_m2": 0.0}, "Al": {"Vzz_1e21_V_per_m2": 1.2, "asymmetry": 0.0, "Vzz_axis": "along ⟨111⟩", "isotope": "27Al", "quadrupole_coupling_size_MHz": 4.25, "highest_NQR_line_MHz": 1.28}}}, "ground_state": {"method": "r²SCAN", "program": "dft", "energy_above_hull_meV_per_atom": 19, "magnetic_order": "none"}, "notes_on_the_results": {"notes": ["Among the atoms of Al, Vzz lies along 4 different directions.", "By Löwdin's projections, Al's p orbital along the axis of Vzz holds 0.63 electrons, and the two across it 0.76 each on average. These counts move charge from anions to cations, so they compare only between sites with like neighbours, and to about 0.03 electron. In our tests an imbalance of under 0.2 electron followed the gradient poorly."]}, "run_times": {"this_property": ["r²SCAN single point with electric field gradients, 2 runs (6 atoms): 9 s (11×11×11 k-mesh) and 12 s (14×14×14 k-mesh) on 4 vCPUs (AMD EPYC).", "r²SCAN single point (6 atoms, 9×9×9 k-mesh): 8 s on 4 vCPUs (AMD EPYC).", "Together these used 1.9 vCPU-minutes."]}}